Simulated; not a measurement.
{"formula": "UCo2Ge2", "space_group": "C2/m", "property": "altermagnetism and spin splitting", "method": {"name": "r²SCAN", "program": "dft", "known_error": "Its classing of a given order agreed with a second analysis for all 137 antiferromagnets in our tests, so it is as sure as the calculated order and structure."}, "notes": ["These values belong to the calculated collinear order, which may well not be the real one, and another order would have others.", "The values leave out spin–orbit coupling.", "The remaining notes are on the crystal's structure and ground state.", "r²SCAN puts the magnetic metals Cr, Fe and Co too low in energy beside many of their compounds, so one that has been made can seem unstable, most of all where that element is among its competing phases.", "A partly filled 5f shell has several states in r²SCAN, and a calculation can end in one that is up to 0.1 eV per atom above the lowest, with another gap and another ranking of the magnetic orders. In our tests, r²SCAN's volumes for metals with moments on uranium ran from 4% too small to 7% too large. An order of the 5f electrons can distort a crystal far more here than it really does: in our tests it strained a cubic one by 3.5%.", "The moments on uranium are the spins alone, without the orbital moment, which opposes the spin and is usually as large or larger. The real moments on uranium, and their order, may be quite different, and in many such metals they vanish.", "DFT can miss strong correlation in the 5f bands of uranium, so the real states at the Fermi level may be quite different.", "r²SCAN can give a metal moments that are too large, or that the real one lacks, and can choose the wrong order."], "caution": "The crystal's structure or ground state is in some doubt; see the notes after the results.", "structure": {"cell": {"a": 5.707, "b": 5.959, "c": 9.235, "beta": 91.13}, "sites": [["U", "4i", 0.2447, 0, 0.758], ["Co", "4g", 0, 0.2566, 0], ["Co", "4i", 0.2186, 0, 0.3787], ["Ge", "4h", 0, 0.269, 0.5], ["Ge", "4i", 0.2476, 0, 0.1305]], "relaxed_in": "r²SCAN", "starting_structure": "a calculated one from the Materials Project"}, "values": {"is_altermagnet": false, "largest_spin_moment_within_a_sphere_μB": 2.04}, "ground_state": {"method": "r²SCAN", "program": "dft", "energy_above_hull_meV_per_atom": 64, "magnetic_order": "antiferromagnetic"}, "notes_on_the_results": {"notes": ["In the calculated order, spins are opposed in all of the Co1–Co1 pairs at 2.85 Å and in none at 2.90 Å. An element's sites are numbered as they come in the structure. The real crystal's pattern can be another.", "It isn't an altermagnet, since a translation takes one spin's atoms to the other's, which makes the two spins' bands the same at every k-point. None of the orders that were searched is one.", "The remaining notes are on the crystal's structure and ground state.", "The crystal's relaxation began in space group P4/nmm with 10 atoms in the primitive cell, and didn't keep that symmetry.", "The crystal lies 64 meV per atom above another structure of this formula, a measured one (COD 1540087) in space group I4/mmm.", "Against the structure on which the magnetic orders were first compared, the lowest one's relaxation strains the crystal by up to 2.6% and shifts atoms by up to 0.19 Å."]}}